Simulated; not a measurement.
{"material": "amorphous Sc₀.₇Hf₀.₃O₁.₆₅ on GaN", "family": "amorphous insulators on GaN and silicon carbide", "design": {"channel": "GaN", "host": "Sc", "guest": "Hf", "share": 0.3, "nitrogen": 0}, "what": "one cell of amorphous Sc₀.₇Hf₀.₃O₁.₆₅", "formula": "Hf12Sc28O66", "method": "Quenched from the melt with the learned potential PET-MAD, which also gave the vibrations, and relaxed with its cell in r²SCAN (our DFT code). The gap with vibrations is from one snapshot, so its difference from the gap at rest is noisy. A gap is at Γ. It passes over one filled level for every 20 anions, and up to as many empty ones that are spread over fewer than ten atoms. Our DFT code is version 0.2.0, and VASP is version 6.6.1, in our patched build r10. PET-MAD gives forces in two ways, as the gradient of its energy and by a quicker direct prediction, which needn't agree with it. This cell was quenched with the gradient, and the glasses in the method's own check against measurements with the direct forces. The optical permittivity is from r²SCAN in VASP.", "check_against_measurements": {"summary": "Barriers for holes were compared with 18 photoemission values from three groups, mostly of simple oxides on GaN. A change of insulator within one group's values was 0.63 eV off, against 1.03 eV for predicting no change, but among the metal oxides alone it was hardly better than predicting no change. Barriers for electrons failed the same check (1.6 eV off, no better than no change), and oxynitrides, the interface's own dipole and the other properties are unchecked.", "properties": {"barrier for holes": {"bar": "missed, with an error in a change of 0.63 eV, where 0.5 was allowed and predicting no change gives 1.03", "least_change_taken_as_resolved": "0.65 eV"}}, "failed": {"barrier for electrons": "an error in a change of 1.63 eV, against a bar of 0.50 and 1.60 for predicting no change"}}, "known_limit": "Against 12 measured cases on GaN and SiC, ten of this method's conduction edges were within about 0.8 eV, as often high as low. MgO's was about 3 eV too low, and that of an oxide of Al and Ti 1.5 eV too high. So a change in the barrier for electrons between insulators was no better than predicting none.", "caveats": ["By our own rule, a cell is partly crystallised if its cations' strongest Bragg peak is over half a perfect crystal's. Glassy ones have 0.15 to 0.4 of it, and some lie between.", "The hybrid's gaps of these glasses can miss those of real films by about 2 eV either way. Silica's is 9.9 eV against a measured 8.9 (Afanas'ev and Stesmans, 2000), and MgO's barriers on GaN are 2.3 eV for holes and 0.1 for electrons, against a measured 1.2 and 2.8 (Supardan and colleagues, 2019)."], "quench_ps": 14.1, "partly_crystallised": false, "density_g_cm3": 5.539, "optical_permittivity_zz": 4.136, "gap_ev": {"r2scan": 4.283, "hse06": 5.401, "dielectric_dependent_pbe0": 6.079, "dielectric_dependent_pbe0_with_vibrations": 5.721}, "cations": {"Hf": {"anions_around": 6.25, "median_bond_angstrom": 2.1}, "Sc": {"anions_around": 5.929, "median_bond_angstrom": 2.119}}, "largest_force_left_ev_angstrom": 0.043, "structure_from_learned_potential": {"lattice_angstrom": [[11.024, 0.0, 0.0], [0.0, 11.024, 0.0], [0.0, 0.0, 11.024]], "sites_fractional": [["Hf", 0.2735, 0.1166, 0.3023], ["O", 0.3518, 0.4936, 0.1143], ["O", 0.3198, 0.558, 0.7158], ["Hf", 0.1922, 0.2964, 0.54], ["Sc", 0.1372, 0.5411, 0.7676], ["O", 0.2815, 0.7767, 0.143], ["O", 0.7093, 0.7636, 0.5533], ["Sc", 0.8441, 0.9116, 0.1498], ["O", 0.6969, 0.0248, 0.198], ["O", 0.8094, 0.5164, 0.6134], ["O", 0.3017, 0.1417, 0.4897], ["O", 0.7446, 0.8223, 0.0091], ["O", 0.7206, 0.9823, 0.7499], ["O", 0.3197, 0.8951, 0.8262], ["Sc", 0.756, 0.453, 0.2053], ["Hf", 0.2953, 0.9584, 0.5465], ["Sc", 0.6202, 0.9213, 0.6105], ["O", 0.9361, 0.887, 0.5438], ["Hf", 0.6635, 0.6498, 0.6772], ["Sc", 0.8822, 0.7018, 0.9431], ["O", 0.8267, 0.2821, 0.7653], ["Hf", 0.4447, 0.4262, 0.6978], ["Sc", 0.6366, 0.9751, 0.9258], ["Sc", 0.6596, 0.2319, 0.8059], ["O", 0.8862, 0.5635, 0.1031], ["O", 0.2644, 0.1587, 0.9611], ["O", 0.0787, 0.635, 0.6148], ["Sc", 0.5099, 0.3217, 0.2479], ["O", 0.5129, 0.7857, 0.2686], ["O", 0.0645, 0.3905, 0.6514], ["O", 0.7633, 0.7536, 0.2425], ["O", 0.2915, 0.7789, 0.5091], ["Sc", 0.6946, 0.4305, 0.4763], ["Sc", 0.9781, 0.6638, 0.2317], ["O", 0.3596, 0.9495, 0.3587], ["Sc", 0.512, 0.9784, 0.239], ["O", 0.4259, 0.6402, 0.9395], ["O", 0.654, 0.2599, 0.4992], ["O", 0.9421, 0.6755, 0.4196], ["Sc", 0.9754, 0.5152, 0.5154], ["Hf", 0.0203, 0.4344, 0.0344], ["O", 0.1442, 0.9677, 0.4343], ["Hf", 0.2595, 0.6275, 0.0338], ["Sc", 0.8092, 0.8211, 0.4139], ["Sc", 0.3568, 0.1793, 0.8061], ["Sc", 0.1234, 0.8883, 0.1823], ["O", 0.4864, 0.3177, 0.0703], ["Sc", 0.9035, 0.966, 0.7124], ["O", 0.3646, 0.3572, 0.55], ["O", 0.3258, 0.2948, 0.2832], ["Sc", 0.8196, 0.4598, 0.788], ["Sc", 0.2379, 0.4603, 0.2724], ["Hf", 0.1306, 0.8804, 0.8387], ["O", 0.5692, 0.5169, 0.5993], ["Sc", 0.0139, 0.2221, 0.7542], ["O", 0.1522, 0.8955, 0.6553], ["O", 0.9865, 0.7907, 0.0993], ["O", 0.1679, 0.944, 0.0069], ["O", 0.7514, 0.633, 0.8316], ["O", 0.0295, 0.0474, 0.831], ["O", 0.5049, 0.2408, 0.6998], ["O", 0.1304, 0.3298, 0.1512], ["O", 0.1853, 0.4701, 0.9442], ["O", 0.9667, 0.5313, 0.8728], ["O", 0.1326, 0.0703, 0.2007], ["O", 0.4852, 0.0661, 0.8805], ["O", 0.1015, 0.1999, 0.4078], ["O", 0.4658, 0.0133, 0.5955], ["O", 0.3788, 0.0654, 0.1571], ["Sc", 0.515, 0.4721, 0.9829], ["O", 0.1181, 0.5664, 0.1545], ["O", 0.7037, 0.1415, 0.954], ["Sc", 0.4784, 0.1905, 0.5238], ["Sc", 0.0819, 0.1184, 0.0147], ["O", 0.6103, 0.4639, 0.3246], ["O", 0.2024, 0.2015, 0.6989], ["O", 0.8823, 0.1656, 0.3319], ["O", 0.6314, 0.5603, 0.0923], ["O", 0.5369, 0.7732, 0.7179], ["O", 0.0252, 0.2775, 0.9291], ["O", 0.3421, 0.5768, 0.3498], ["O", 0.92, 0.0546, 0.0733], ["O", 0.9497, 0.1154, 0.6083], ["O", 0.5226, 0.891, 0.054], ["Hf", 0.62, 0.7375, 0.128], ["Sc", 0.2965, 0.3277, 0.0328], ["O", 0.861, 0.4358, 0.3685], ["O", 0.8923, 0.3333, 0.1345], ["O", 0.9374, 0.9168, 0.3087], ["O", 0.6857, 0.2754, 0.219], ["Sc", 0.3612, 0.9821, 0.9943], ["O", 0.1389, 0.7543, 0.3217], ["Sc", 0.9932, 0.3089, 0.2978], ["Hf", 0.0884, 0.7803, 0.5039], ["Sc", 0.703, 0.141, 0.363], ["Hf", 0.3363, 0.748, 0.3273], ["O", 0.1862, 0.6998, 0.8709], ["O", 0.5137, 0.1453, 0.3426], ["O", 0.7096, 0.9817, 0.4587], ["O", 0.1091, 0.4299, 0.4089], ["Hf", 0.9832, 0.0526, 0.4395], ["O", 0.6225, 0.417, 0.8311], ["O", 0.9552, 0.8162, 0.8216], ["Sc", 0.7901, 0.1759, 0.1063], ["Sc", 0.3735, 0.7249, 0.7872], ["O", 0.3803, 0.3577, 0.8612]]}, "structure_after_r2scan": {"lattice_angstrom": [[11.059, 0.112, 0.098], [0.112, 11.065, -0.023], [0.098, -0.023, 10.92]], "sites_fractional": [["Hf", 0.2722, 0.1166, 0.3009], ["O", 0.3495, 0.4927, 0.1105], ["O", 0.3172, 0.5537, 0.713], ["Hf", 0.1949, 0.2978, 0.5375], ["Sc", 0.1363, 0.5393, 0.767], ["O", 0.2833, 0.7764, 0.1403], ["O", 0.7172, 0.7661, 0.5622], ["Sc", 0.845, 0.9135, 0.1471], ["O", 0.6973, 0.0262, 0.1933], ["O", 0.8087, 0.5149, 0.6164], ["O", 0.3016, 0.1413, 0.4877], ["O", 0.747, 0.8246, 0.0086], ["O", 0.7185, 0.9895, 0.7499], ["O", 0.3155, 0.8934, 0.8216], ["Sc", 0.7552, 0.4525, 0.2074], ["Hf", 0.2924, 0.9596, 0.5475], ["Sc", 0.6162, 0.9206, 0.6166], ["O", 0.9359, 0.8903, 0.5417], ["Hf", 0.6642, 0.649, 0.6794], ["Sc", 0.8841, 0.7027, 0.9397], ["O", 0.8314, 0.2829, 0.7649], ["Hf", 0.4452, 0.4235, 0.6976], ["Sc", 0.6378, 0.9782, 0.931], ["Sc", 0.6659, 0.2289, 0.7996], ["O", 0.8858, 0.5641, 0.1062], ["O", 0.2654, 0.157, 0.9603], ["O", 0.0776, 0.6353, 0.6149], ["Sc", 0.5095, 0.3227, 0.2526], ["O", 0.5154, 0.784, 0.2706], ["O", 0.0671, 0.3911, 0.6522], ["O", 0.7666, 0.7554, 0.2433], ["O", 0.2924, 0.7794, 0.5107], ["Sc", 0.6957, 0.4277, 0.4799], ["Sc", 0.9756, 0.666, 0.2308], ["O", 0.3613, 0.9496, 0.3594], ["Sc", 0.5122, 0.9778, 0.2391], ["O", 0.422, 0.6358, 0.9317], ["O", 0.6523, 0.2583, 0.4985], ["O", 0.9434, 0.6768, 0.4206], ["Sc", 0.9742, 0.5174, 0.5165], ["Hf", 0.0215, 0.4355, 0.0345], ["O", 0.1458, 0.9685, 0.4318], ["Hf", 0.2578, 0.6276, 0.0307], ["Sc", 0.8092, 0.8236, 0.4161], ["Sc", 0.3602, 0.1741, 0.8041], ["Sc", 0.1202, 0.8892, 0.1846], ["O", 0.4872, 0.318, 0.0748], ["Sc", 0.9028, 0.9689, 0.712], ["O", 0.3675, 0.3535, 0.55], ["O", 0.3237, 0.2953, 0.2863], ["Sc", 0.8176, 0.4587, 0.7928], ["Sc", 0.2358, 0.4627, 0.2713], ["Hf", 0.1274, 0.8818, 0.8399], ["O", 0.5692, 0.5175, 0.6027], ["Sc", 0.0169, 0.2219, 0.7534], ["O", 0.1467, 0.897, 0.6545], ["O", 0.9886, 0.7903, 0.0954], ["O", 0.1678, 0.9445, 0.0083], ["O", 0.7494, 0.6344, 0.8349], ["O", 0.0298, 0.0491, 0.8317], ["O", 0.5086, 0.2385, 0.6999], ["O", 0.1311, 0.331, 0.1517], ["O", 0.1854, 0.47, 0.9424], ["O", 0.9655, 0.5323, 0.8731], ["O", 0.13, 0.0724, 0.2025], ["O", 0.4837, 0.0578, 0.8806], ["O", 0.0995, 0.2016, 0.4107], ["O", 0.4602, 0.0136, 0.5998], ["O", 0.3786, 0.0643, 0.1559], ["Sc", 0.5137, 0.4724, 0.9853], ["O", 0.117, 0.5678, 0.1543], ["O", 0.7014, 0.1452, 0.9536], ["Sc", 0.4772, 0.1867, 0.5237], ["Sc", 0.0834, 0.1199, 0.0155], ["O", 0.6112, 0.4643, 0.3292], ["O", 0.2057, 0.2005, 0.6973], ["O", 0.8821, 0.166, 0.3311], ["O", 0.6309, 0.5608, 0.0932], ["O", 0.5343, 0.7727, 0.7171], ["O", 0.0269, 0.2786, 0.9292], ["O", 0.3416, 0.5777, 0.3453], ["O", 0.9216, 0.055, 0.0725], ["O", 0.9492, 0.1161, 0.6082], ["O", 0.5234, 0.8885, 0.0559], ["Hf", 0.6252, 0.7374, 0.1288], ["Sc", 0.2993, 0.3256, 0.0318], ["O", 0.8608, 0.4356, 0.3704], ["O", 0.8925, 0.3336, 0.1335], ["O", 0.939, 0.9167, 0.3062], ["O", 0.6861, 0.2761, 0.2206], ["Sc", 0.3604, 0.9756, 0.9942], ["O", 0.1406, 0.756, 0.3222], ["Sc", 0.9928, 0.3088, 0.298], ["Hf", 0.0888, 0.7802, 0.5053], ["Sc", 0.7029, 0.1391, 0.3616], ["Hf", 0.3379, 0.7485, 0.3261], ["O", 0.1827, 0.7002, 0.8696], ["O", 0.5145, 0.1449, 0.3408], ["O", 0.7019, 0.9795, 0.4579], ["O", 0.1081, 0.4303, 0.4086], ["Hf", 0.9851, 0.054, 0.4375], ["O", 0.626, 0.4144, 0.8324], ["O", 0.9534, 0.8193, 0.8194], ["Sc", 0.7909, 0.1783, 0.1035], ["Sc", 0.3688, 0.7224, 0.779], ["O", 0.3831, 0.3542, 0.8625]]}, "run_times": ["r²SCAN and HSE06 on the channel's crystal in our DFT code (4 atoms): 11 s on 16 vCPUs (Intel Xeon).", "melt and quench of the insulator on the channel with PET-MAD, 10 runs (283 atoms): 889 to 1,781 s each on 16 vCPUs (AMD EPYC, Intel Xeon).", "r²SCAN relaxation of the stack in our DFT code, 10 runs (373 atoms): 397 to 949 s each on 16 vCPUs (AMD EPYC, Intel Xeon).", "melt, quench and vibrations of the glass with PET-MAD, on its energy's gradient, 6 runs (106 atoms): 1,701 to 3,241 s each on 4 vCPUs (AMD EPYC, Intel Xeon).", "r²SCAN relaxation of the glass in our DFT code, 6 runs (106 atoms): 97 to 909 s each on 16 vCPUs (AMD EPYC, Intel Xeon).", "levels of the glass in our DFT code, once with HSE06 and twice with dielectric-dependent PBE0, 6 runs (106 atoms): 314 to 906 s each on 16 vCPUs (AMD EPYC, Intel Xeon)."]}